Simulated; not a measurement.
{"material": "amorphous SiO₂/largely crystalline HfO₂ with an oxide layer of 50% Ba and 50% La", "family": "dipole layers between amorphous silica and largely crystalline hafnia", "design": {"dopant": "Ba", "codopant": "La", "share": 50}, "added_cations_1e14_per_cm2": {"Ba": 3.63, "La": 3.63}, "method": "Learned potentials made this structure. NEP89 quenched the two films, and PET-MAD relaxed them, and then, with every mass set to 25 u, melted the middle of the stack at 5000 K, held it at 3200 K for 4.5 ps, cooled it to 1400 K in 9 ps and then to 100 K, and relaxed it. r²SCAN at 500 eV (PAW, Γ point, dipole correction) then relaxed it for up to 12 steps, towards 0.12 eV/Å. Atoms tagged 0 stayed where the potentials put them, and those tagged 2 moved as one body. The undoped stacks' and crystalline oxides' values were calculated beforehand in the DFT code, with the same PAW files. A threshold shift is the vacuum step of a blank, which is the same stack with a layer of HfO₂, less this stack's.", "check_against_measurements": "This method missed its check: for six elements, differences between mean shifts were 0.32 V off, where 0.25 was allowed and predicting no change gives 0.44. That supports a large change's direction, and not its size. The other quantities are unchecked. No measured shift was compared for Ba.", "limits": "There is no silicon channel, gate metal or fixed charge, and the layer was put at the interface by hand. The potentials have no explicit long-range electrostatics. PET-MAD's energies favour large dipoles more than r²SCAN's do, so it probably exaggerates differences between layers. The slab's free faces can set its gap. The melt's height is fixed by an assumed volume for each oxide, which the added thickness mostly repeats.", "note": "This is one small glass. Its step scatters from glass to glass by 0.6 to 1.2 V, depending on the layer, so only the mean of many is a prediction. A state's shares are as the DFT code divides it among the atoms, and another division would give other shares.", "zero_of_the_shifts": "The blank only adds HfO₂ to HfO₂, which should shift nothing, yet its vacuum step lies 0.26 ± 0.05 V from that of the stack with no layer, for an unknown cause. So the zero of these shifts is unsure by about that much, and those from the blank were mostly more negative than the measured ones.", "threshold_shift_of_all_cells_V": {"mean": -1.017, "standard_error": 0.071, "cells": 128, "mean_from_the_stack_with_no_layer": -0.752}, "r2SCAN": {"vacuum_step_hafnia_less_silica_eV": -1.244, "slab_gap_eV": 3.892, "highest_filled_state_shares": {"Si": 0.02, "O": 0.93, "Hf": 0.01, "La": 0.02, "Ba": 0.02}, "lowest_empty_state_shares": {"Si": 0.0, "O": 0.39, "Hf": 0.61, "La": 0.0, "Ba": 0.0}, "threshold_shift_V": -0.16, "largest_force_left_eV_per_angstrom": 0.205, "dopants": {"Ba": {"effective_coordination_number": 5.33, "oxygen_bond_angstrom": 2.707, "share_of_its_oxygens_on_Si": 0.32, "share_of_its_oxygens_on_Hf": 0.59}, "La": {"effective_coordination_number": 4.53, "oxygen_bond_angstrom": 2.355, "share_of_its_oxygens_on_Si": 0.27, "share_of_its_oxygens_on_Hf": 0.53}}, "Si_O_Si_bridges": 46, "oxygens_on_one_Si": 4, "O_O_bonds": 0}, "structure_from_the_learned_potentials": {"cell_angstrom": [10.5, 10.5, 29.0], "elements": "Si O Si O O Si Si O Si O O O O Si O Si O O O O Si O Si O O Si Si Si O O O O Si O O Si O O O Si O O O Si O Si O O O O O O O Si Si O O O O O O O Si Si Si O Si O O Si O O O Hf O O O Hf Hf O Hf O O O O O O O O O O Hf O O O Hf O O O Hf O O O O O Hf O O O Hf O Hf O Hf Hf O Hf O O O O O Hf Hf O Hf Hf O O O Hf O Hf Hf O O Hf O O O Hf O Hf Hf O O O La La Ba O Ba O O Ba O Ba O O La O La", "tags": "000011000110111111111010000111101010110101001101010011001110000000001100122111212212122122211111112122112221221221221211122211112212211221222111111111111111111111", "positions_angstrom": [[4.75, 7.036, 8.431], [2.42, 5.132, 5.685], [0.911, 1.338, 5.95], [9.968, 1.146, 5.181], [8.513, 0.783, 11.811], [7.4, 5.702, 9.122], [4.015, 5.354, 6.063], [6.361, 6.863, 8.641], [9.177, 10.267, 5.614], [10.164, 8.14, 9.503], [5.827, 0.525, 11.625], [8.077, 5.046, 7.784], [2.177, 3.813, 12.369], [4.397, 0.632, 10.854], [6.536, 4.712, 10.093], [0.777, 8.44, 12.348], [3.115, 4.271, 9.972], [9.998, 7.465, 12.044], [4.569, 0.777, 9.251], [2.135, 8.825, 9.134], [1.724, 4.677, 9.219], [4.184, 5.686, 7.672], [3.03, 8.446, 10.418], [8.884, 2.545, 7.896], [4.571, 6.675, 5.275], [6.017, 2.934, 6.038], [1.333, 4.062, 6.279], [7.153, 1.324, 11.127], [1.266, 8.466, 13.868], [7.885, 8.605, 10.985], [3.641, 9.75, 11.181], [9.097, 10.41, 7.254], [0.593, 3.658, 11.845], [2.568, 8.235, 5.294], [3.589, 1.934, 11.364], [8.727, 3.839, 6.923], [0.38, 9.944, 11.818], [7.089, 1.282, 9.509], [7.56, 3.459, 5.833], [9.08, 7.661, 10.631], [10.188, 4.301, 6.286], [7.071, 5.155, 12.869], [1.618, 2.688, 5.444], [0.97, 7.788, 8.647], [1.479, 6.252, 8.884], [10.058, 0.715, 11.265], [4.386, 8.223, 7.371], [0.384, 2.028, 11.734], [6.209, 0.022, 7.29], [9.902, 0.734, 9.666], [0.701, 8.116, 7.112], [10.209, 9.089, 5.094], [0.566, 4.231, 10.304], [3.457, 3.567, 11.385], [6.171, 10.5, 5.66], [0.667, 1.459, 7.55], [8.602, 6.209, 10.064], [7.058, 2.827, 11.751], [4.157, 7.4, 9.902], [5.818, 1.536, 5.199], [7.659, 10.104, 5.084], [1.819, 3.884, 7.8], [4.148, 8.184, 5.748], [5.887, 1.155, 8.4], [1.2, 8.951, 5.808], [4.926, 4.071, 5.646], [9.696, 1.158, 8.14], [5.078, 9.391, 5.159], [10.21, 4.198, 13.049], [6.394, 4.356, 11.68], [1.77, 10.483, 5.82], [5.759, 2.565, 7.609], [3.311, 0.496, 16.214], [4.138, 2.5, 23.492], [0.138, 9.503, 21.903], [6.664, 4.23, 20.235], [8.04, 4.575, 16.042], [7.823, 0.882, 18.622], [6.804, 7.749, 22.389], [6.397, 2.552, 18.155], [4.141, 5.998, 23.49], [2.995, 0.75, 23.913], [6.27, 0.812, 20.218], [5.437, 7.748, 23.861], [3.196, 4.211, 16.508], [0.14, 6.002, 21.903], [5.389, 9.502, 21.905], [1.578, 5.982, 18.328], [0.186, 4.249, 23.858], [7.914, 2.499, 22.1], [7.917, 6.0, 22.098], [2.561, 4.058, 18.331], [6.57, 7.741, 20.247], [9.423, 7.777, 19.711], [1.047, 4.192, 20.225], [5.542, 5.968, 19.767], [9.203, 5.427, 18.579], [1.296, 0.748, 20.137], [8.245, 4.25, 23.911], [0.119, 6.137, 19.79], [5.386, 2.501, 21.904], [2.997, 7.75, 23.912], [9.164, 9.964, 18.033], [4.094, 4.496, 19.635], [0.135, 2.498, 21.9], [9.39, 2.498, 23.488], [2.994, 4.25, 23.916], [3.656, 2.132, 18.702], [5.436, 4.249, 23.86], [9.393, 9.499, 23.491], [3.579, 9.806, 18.862], [9.39, 5.998, 23.488], [0.188, 0.751, 23.86], [7.791, 4.199, 17.936], [1.553, 4.25, 22.387], [2.667, 9.501, 22.101], [2.253, 0.657, 17.906], [5.389, 5.999, 21.904], [6.24, 5.608, 17.91], [9.189, 0.714, 20.19], [5.602, 9.896, 14.639], [8.247, 0.752, 23.915], [4.14, 9.5, 23.49], [6.803, 0.75, 22.39], [8.958, 2.676, 18.646], [10.346, 9.525, 19.753], [5.316, 9.358, 19.713], [6.386, 9.852, 18.139], [2.664, 2.501, 22.102], [2.668, 5.999, 22.101], [5.234, 2.678, 19.774], [5.437, 0.751, 23.862], [1.553, 0.749, 22.386], [2.538, 7.906, 18.414], [7.923, 1.138, 16.537], [7.915, 9.5, 22.107], [1.555, 7.75, 22.387], [4.306, 7.452, 19.238], [8.246, 7.747, 23.915], [0.188, 7.751, 23.859], [6.803, 4.25, 22.387], [1.221, 2.563, 18.132], [9.498, 0.05, 15.916], [0.052, 2.346, 19.816], [9.102, 8.636, 15.422], [5.046, 6.996, 14.532], [4.788, 4.206, 12.0], [8.212, 3.173, 14.127], [5.242, 5.035, 15.476], [0.388, 6.715, 15.432], [2.679, 7.677, 16.476], [7.176, 8.239, 13.367], [0.769, 0.639, 16.477], [2.065, 7.801, 11.536], [7.888, 7.758, 17.595], [1.169, 9.359, 18.228], [1.617, 2.129, 14.671], [1.425, 7.762, 20.275], [9.669, 1.362, 14.422], [3.647, 8.775, 14.72], [5.933, 2.969, 14.782], [5.564, 1.103, 16.054]]}, "structure_after_r2SCAN": {"cell_angstrom": [10.5, 10.5, 29.0], "elements": "Si O Si O O Si Si O Si O O O O Si O Si O O O O Si O Si O O Si Si Si O O O O Si O O Si O O O Si O O O Si O Si O O O O O O O Si Si O O O O O O O Si Si Si O Si O O Si O O O Hf O O O Hf Hf O Hf O O O O O O O O O O Hf O O O Hf O O O Hf O O O O O Hf O O O Hf O Hf O Hf Hf O Hf O O O O O Hf Hf O Hf Hf O O O Hf O Hf Hf O O Hf O O O Hf O Hf Hf O O O La La Ba O Ba O O Ba O Ba O O La O La", "tags": "000011000110111111111010000111101010110101001101010011001110000000001100122111212212122122211111112122112221221221221211122211112212211221222111111111111111111111", "positions_angstrom": [[4.75, 7.036, 8.431], [2.42, 5.132, 5.685], [0.911, 1.338, 5.95], [9.968, 1.146, 5.181], [8.486, 0.761, 11.773], [7.381, 5.687, 9.109], [4.015, 5.354, 6.063], [6.361, 6.863, 8.641], [9.177, 10.267, 5.614], [10.14, 8.14, 9.451], [5.792, 0.514, 11.584], [8.077, 5.046, 7.784], [2.164, 3.805, 12.374], [4.362, 0.627, 10.83], [6.491, 4.69, 10.041], [0.706, 8.423, 12.31], [3.104, 4.278, 9.977], [9.96, 7.439, 11.953], [4.555, 0.793, 9.232], [2.122, 8.826, 9.137], [1.715, 4.674, 9.22], [4.184, 5.686, 7.672], [3.008, 8.438, 10.42], [8.884, 2.545, 7.896], [4.571, 6.675, 5.275], [6.017, 2.934, 6.038], [1.333, 4.062, 6.279], [7.13, 1.269, 11.079], [1.085, 8.385, 13.846], [7.862, 8.642, 10.874], [3.602, 9.752, 11.157], [9.097, 10.41, 7.254], [0.584, 3.652, 11.847], [2.568, 8.235, 5.294], [3.538, 1.918, 11.344], [8.727, 3.839, 6.923], [0.384, 9.943, 11.786], [7.108, 1.236, 9.469], [7.56, 3.459, 5.833], [9.042, 7.673, 10.559], [10.188, 4.301, 6.286], [7.119, 5.11, 12.761], [1.618, 2.688, 5.444], [0.97, 7.788, 8.647], [1.475, 6.251, 8.891], [10.032, 0.706, 11.259], [4.386, 8.223, 7.371], [0.34, 2.027, 11.754], [6.209, 0.022, 7.29], [9.917, 0.741, 9.661], [0.701, 8.116, 7.112], [10.209, 9.089, 5.094], [0.557, 4.218, 10.304], [3.434, 3.551, 11.38], [6.171, 10.5, 5.66], [0.667, 1.459, 7.55], [8.572, 6.201, 10.052], [7.02, 2.781, 11.663], [4.139, 7.394, 9.902], [5.818, 1.536, 5.199], [7.659, 10.104, 5.084], [1.819, 3.884, 7.8], [4.148, 8.184, 5.748], [5.887, 1.155, 8.4], [1.2, 8.951, 5.808], [4.926, 4.071, 5.646], [9.696, 1.158, 8.14], [5.078, 9.391, 5.159], [10.206, 4.2, 13.055], [6.383, 4.31, 11.623], [1.77, 10.483, 5.82], [5.759, 2.565, 7.609], [3.149, 0.025, 15.982], [3.849, 1.913, 23.182], [-0.151, 8.917, 21.594], [6.359, 3.636, 19.947], [8.378, 4.227, 15.936], [7.551, 0.286, 18.324], [6.515, 7.163, 22.08], [6.134, 1.987, 17.877], [3.852, 5.412, 23.181], [2.706, 0.164, 23.604], [5.995, 0.222, 19.912], [5.148, 7.162, 23.552], [2.8, 3.598, 16.211], [-0.149, 5.415, 21.594], [5.1, 8.916, 21.596], [1.229, 5.39, 18.013], [-0.104, 3.663, 23.549], [7.625, 1.913, 21.791], [7.628, 5.413, 21.789], [2.228, 3.479, 18.073], [6.323, 7.149, 19.933], [9.193, 7.222, 19.328], [0.816, 3.596, 19.922], [5.312, 5.383, 19.442], [8.751, 4.769, 18.679], [1.03, 0.166, 19.825], [7.956, 3.663, 23.602], [-0.165, 5.559, 19.517], [5.097, 1.914, 21.595], [2.707, 7.164, 23.603], [8.954, 9.436, 17.696], [3.836, 3.945, 19.27], [-0.154, 1.912, 21.591], [9.101, 1.912, 23.179], [2.705, 3.664, 23.607], [3.348, 1.574, 18.45], [5.147, 3.662, 23.551], [9.104, 8.912, 23.182], [3.331, 9.192, 18.548], [9.1, 5.412, 23.179], [-0.101, 0.164, 23.551], [7.585, 3.623, 17.634], [1.264, 3.663, 22.078], [2.377, 8.914, 21.792], [2.018, 0.073, 17.644], [5.1, 5.413, 21.594], [5.999, 5.031, 17.551], [8.917, 0.119, 19.892], [5.331, 9.635, 14.29], [7.958, 0.165, 23.606], [3.851, 8.914, 23.181], [6.514, 0.163, 22.081], [8.688, 2.07, 18.333], [10.112, 8.955, 19.42], [5.064, 8.76, 19.399], [6.156, 9.231, 17.84], [2.374, 1.914, 21.793], [2.378, 5.412, 21.792], [4.953, 2.104, 19.476], [5.147, 0.165, 23.553], [1.264, 0.163, 22.077], [2.284, 7.278, 18.115], [7.656, 0.605, 16.243], [7.626, 8.914, 21.798], [1.266, 7.163, 22.078], [4.049, 6.852, 18.958], [7.957, 7.16, 23.606], [-0.102, 7.165, 23.55], [6.513, 3.663, 22.078], [0.919, 1.971, 17.835], [9.288, -0.425, 15.624], [-0.236, 1.761, 19.512], [8.82, 8.197, 15.074], [4.883, 6.696, 14.341], [4.78, 4.165, 11.99], [8.149, 2.958, 14.023], [4.712, 4.772, 15.316], [0.087, 6.221, 14.919], [2.614, 6.954, 16.21], [6.933, 7.909, 13.157], [0.594, 0.038, 16.182], [2.045, 7.799, 11.548], [7.675, 7.188, 17.251], [0.944, 8.744, 17.898], [1.444, 1.703, 14.537], [1.166, 7.179, 19.984], [9.507, 1.062, 14.271], [3.438, 8.433, 14.602], [5.896, 2.863, 14.747], [5.352, 0.816, 15.727]]}, "run_times": ["melt and quench of 2 cells with the learned potential PET-MAD, 64 runs (162 atoms): 1,986 to 5,332 s each on 4 vCPUs (AMD EPYC, Intel Xeon).", "r²SCAN relaxation, 128 runs (162 atoms): 138 to 1,000 s each on 16 vCPUs (AMD EPYC, Intel Xeon).", "HSE06 single point, 4 runs (162 atoms): 457 to 751 s each on 16 vCPUs (AMD EPYC)."]}